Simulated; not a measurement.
{"reaction": "AlMe2(OH) → AlMe(OH) + Me", "what": "Loss of Me from hydroxodimethylaluminium as a radical, in the gas", "ligands": {"Me": "methyl", "OH": "hydroxo"}, "about": "Each species is calculated as one uncharged molecule in vacuum, in its lowest form found, whatever its form in a real solid, liquid or vapour. Molecules are chosen to fill series, and some have never been made.", "series": ["Loss of Me from MMe2(OH) as a radical, in the gas", "Loss of X from Al(OH)X2 as a radical, in the gas", "Loss of Me from AlMe2Z as a radical, in the gas", "Loss of Me from AlMeₙ(OH)₃₋ₙ as a radical, in the gas"], "method": {"program": "The DFT code, in Gaussian basis sets, with all electrons and scalar relativity (X2C).", "structures": "Shapes, conformers and spins were searched with the learned potential OrbMol-v2. The lowest few of each spin were then relaxed in PBE0-D3(BJ), which also gave the harmonic vibrations. That used x2c-TZVPPall on C and H, and the energies' basis on other atoms.", "energies": "Single points on those structures, each with a search for lower electronic states, in x2c-TZVPPall (quadruple zeta from K on) with added diffuse functions, and with no counterpoise correction. Open shells are unrestricted, and so is a singlet where that lowers it. Each species has the spin that is lowest in ωB97M-V, which is the main method. ωB97M(2) is a double hybrid.", "CCSD(T)": "On restricted Hartree–Fock orbitals, in x2c-TZVPPall, plus MP2's change on going to x2c-QZVPPall with added diffuse functions. Hf to Hg instead have cc-pwCVTZ-PP and cc-pwCVQZ-PP, with core potentials. The valence is correlated, with any shells just under it, and the rest is frozen. It isn't extrapolated to a complete basis.", "thermal_terms": "An ideal gas at 1 bar, of rigid rotors with PBE0-D3(BJ)'s unscaled harmonic vibrations. The entropy of modes under about 100 cm⁻¹ is damped by Grimme's formula. Only one conformer counts, so entropies and free energies of floppy molecules are rough. All the methods share these terms, and the spin–orbit shift.", "charges_and_bond_orders": "Intrinsic charges and spin populations come from the DFT code's own form of intrinsic atomic orbitals, and bond orders are Wiberg–Mayer indices in similar orbitals.", "spin_orbit_coupling": "Only degenerate radicals' first-order lowering is counted, from their PBE0 orbitals, or for a free atom from the DFT code's built-in PBE atom."}, "check_against_measurements": "This reaction counts as unchecked, as the check had too few cases like it. On 36 measured main-group bond enthalpies (nearly all to H, halogens or alkyls, and none of them to Ga or In), ωB97M-V is off by a mean of 10 kJ/mol (3.1%), and passes the marks that were set beforehand.", "check_of_the_search": "Of 139 random reactions that were searched again, with 2.5 times the effort and other random starts, 0 of 263 species and 2 of 32 saddles came out over 4 kJ/mol lower. The largest fall in a barrier was 41 kJ/mol (13%). The reaction enthalpies moved by a mean of 0.1 kJ/mol (0.04%). That leaves out 1 whose repeat hadn't ended.", "products_less_reactants": {"enthalpy_at_298_K_kJ_per_mol": {"ωB97M-V": 354.5, "PBE0-D3(BJ)": 330.7, "r²SCAN-D4": 317.7, "ωB97M(2)": 349.4, "CCSD(T)": 343.5}, "agreement": "The 5 values agree on its sign. They span 37 kJ/mol, or 10% of ωB97M-V's.", "its_parts_kJ_per_mol": {"ωB97M-V electronic energy": 367.3, "spin–orbit shift": 0.0, "PBE0-D3(BJ) zero-point energy": -17.0, "heating to 298 K": 4.2}, "PBE0-D3(BJ)_entropy_at_298_K_J_per_mol_K": 147, "ωB97M-V_Gibbs_energy_at_1_bar_kJ_per_mol": {"298 K": 311, "500 K": 280, "700 K": 249}, "D3(BJ)_dispersion's_part_of_PBE0's_value_kJ_per_mol": 4.3}, "the_broken_bond_in_PBE0-D3(BJ)": {"ligand": "Me", "distances_Å": {"Al–C": 1.953}, "bond_order": 0.8, "relaxed_force_constant_N_per_m": 229, "ligand's_intrinsic_charge_e": -0.4, "ligand's_Bader_charge_e": -0.76, "electronic_energy_to_part_the_unrelaxed_fragments_kJ_per_mol": 383, "their_relaxation_afterwards_kJ_per_mol": {"the rest": -1, "the ligand": -39}}, "ceilings_on_the_rate": {"method": "A rough ceiling, as no path was searched: the equilibrium constant, times the rate at which the two products would rejoin if every collision of hard spheres 5 Å across did so, and at most kT/h. A barrier to rejoining, a change of spin or the need to line up makes the real rate lower, perhaps by powers of ten. It's the forward rate alone, in the high-pressure limit, so a small molecule at a reactor's pressure can be far slower, and a surface far faster. The rates aren't checked against measurements, and an error of 10 kJ/mol changes one 8-fold at 300 °C. The methods share their entropies, whose error can be tenfold too, and isn't in the spread.", "200 °C": {"log10_of_the_rate_per_s": {"ωB97M-V": -21.3, "PBE0-D3(BJ)": -18.7, "r²SCAN-D4": -17.3, "ωB97M(2)": -20.8, "CCSD(T)": -20.1}, "spread_across_methods_in_powers_of_ten": 4.1, "in_ωB97M-V": {"set_by": "the products' parting", "ΔH_kJ_per_mol": 354, "log10_of_the_prefactor_of_exp(−ΔH/RT)_per_s": 17.8}}, "300 °C": {"log10_of_the_rate_per_s": {"ωB97M-V": -14.5, "PBE0-D3(BJ)": -12.3, "r²SCAN-D4": -11.1, "ωB97M(2)": -14.0, "CCSD(T)": -13.5}, "spread_across_methods_in_powers_of_ten": 3.4, "in_ωB97M-V": {"set_by": "the products' parting", "ΔH_kJ_per_mol": 354, "log10_of_the_prefactor_of_exp(−ΔH/RT)_per_s": 17.7}}, "400 °C": {"log10_of_the_rate_per_s": {"ωB97M-V": -9.7, "PBE0-D3(BJ)": -7.9, "r²SCAN-D4": -6.9, "ωB97M(2)": -9.3, "CCSD(T)": -8.9}, "spread_across_methods_in_powers_of_ten": 2.9, "in_ωB97M-V": {"set_by": "the products' parting", "ΔH_kJ_per_mol": 353, "log10_of_the_prefactor_of_exp(−ΔH/RT)_per_s": 17.7}}}, "species": [{"species": "AlMe2(OH)", "name": "hydroxodimethylaluminium", "formula": "C2H7AlO", "spin": "singlet", "starts_relaxed": {"by the learned potential": 24, "by DFT, until clearly higher": 1}, "in_PBE0-D3(BJ)": {"bonds_to_the_centre": [{"ligand": "Me", "count": 2, "distances_Å": {"Al–C": 1.945}, "bond_order": 0.82, "relaxed_force_constant_N_per_m": 237, "ligand's_intrinsic_charge_e": -0.39}, {"ligand": "OH", "count": 1, "distances_Å": {"Al–O": 1.705}, "bond_order": 0.83, "relaxed_force_constant_N_per_m": 384, "ligand's_intrinsic_charge_e": -0.51}], "angles_degrees": {"C–Al–C": [125], "C–Al–O": [115, 120]}, "centre's_charge_e": {"intrinsic": 1.29, "Bader": 2.36}, "dipole_moment_D": 1.3, "highest_filled_level_eV": -7.65, "orbital_gap_eV": 7.13, "zero_point_energy_kJ_per_mol": 221.9, "entropy_at_298_K_J_per_mol_K": 351, "strongest_harmonic_infrared_bands_[cm⁻¹,km/mol]": [[384, 100], [595, 86], [690, 71], [736, 205], [862, 154]], "atoms_Å": "Al 0.000 0.000 0.000; C 0.420 -0.835 -1.705; H -0.426 -1.391 -2.116; H 1.241 -1.550 -1.586; H 0.743 -0.100 -2.446; C -1.256 -0.716 1.313; H -1.785 0.070 1.856; H -2.001 -1.369 0.853; H -0.727 -1.316 2.061; O 0.852 1.438 0.336; H 0.747 1.933 1.144"}}, {"species": "AlMe(OH)", "name": "hydroxo(methyl)aluminium", "formula": "CH4AlO", "spin": "doublet", "⟨S²⟩_in_ωB97M-V": 0.752, "starts_relaxed": {"by the learned potential": 32, "by DFT, until clearly higher": 3}, "in_PBE0-D3(BJ)": {"bonds_to_the_centre": [{"ligand": "Me", "count": 1, "distances_Å": {"Al–C": 1.964}, "bond_order": 0.88, "relaxed_force_constant_N_per_m": 205, "ligand's_intrinsic_charge_e": -0.36}, {"ligand": "OH", "count": 1, "distances_Å": {"Al–O": 1.707}, "bond_order": 0.87, "relaxed_force_constant_N_per_m": 372, "ligand's_intrinsic_charge_e": -0.5}], "angles_degrees": {"C–Al–O": [115]}, "centre's_charge_e": {"intrinsic": 0.86, "Bader": 1.57}, "centre's_intrinsic_spin_population": 0.79, "dipole_moment_D": 0.81, "highest_filled_level_eV": -5.35, "orbital_gap_eV": 3.26, "zero_point_energy_kJ_per_mol": 126.7, "entropy_at_298_K_J_per_mol_K": 303, "strongest_harmonic_infrared_bands_[cm⁻¹,km/mol]": [[352, 72], [611, 80], [691, 97], [828, 81], [3974, 89]], "atoms_Å": "Al 0.000 0.000 0.000; C -0.124 -0.570 -1.875; H -1.175 -0.722 -2.134; H 0.395 -1.526 -1.995; H 0.315 0.148 -2.569; O -0.971 -0.888 1.087; H -1.004 -0.730 2.027"}}, {"species": "Me", "name": "methyl radical", "formula": "CH3", "smiles": "[CH3]", "spin": "doublet", "⟨S²⟩_in_ωB97M-V": 0.753}], "run_times": ["search over shapes, conformers and spins, with the learned potential OrbMol-v2, 3 runs (4 to 11 atoms): 14 to 36 s each on 4 vCPUs (AMD EPYC).", "PBE0-D3(BJ) relaxations and vibrations, in the DFT code, 3 runs (4 to 11 atoms): 14 to 86 s each on 4 vCPUs (AMD EPYC, Intel Xeon).", "single points in four functionals, with PBE0's charges and bond orders, in the DFT code, 3 runs (4 to 11 atoms): 15 to 51 s each on 4 vCPUs (AMD EPYC).", "CCSD(T) in a triple-zeta basis, and MP2 in a quadruple-zeta one, in the DFT code, 2 runs (7 to 11 atoms): 14 to 21 s each on 8 vCPUs (AMD EPYC).", "CCSD(T) in a triple-zeta basis, and MP2 in a quadruple-zeta one, in the DFT code (4 atoms): 4 s on 4 vCPUs (AMD EPYC).", "PBE0-D3(BJ) single points of the two unrelaxed fragments, in the DFT code (7 atoms): 6 s on 4 vCPUs (AMD EPYC)."]}